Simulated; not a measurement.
{"formula": "CdThMo3O12", "space_group": "P6_3/m", "property": "band gap under pressure", "method": {"name": "r²SCAN, from cells of slightly less and more volume with the shape and atoms relaxed, at 0 K", "program": "dft", "known_error": "In our tests of r²SCAN on nine mostly stiff crystals without moments, the gap's dE/d ln V was on average 1.0 eV from the measured one and its dE/dP 7 meV per GPa, though a soft crystal's error per GPa can be many times that."}, "notes": ["The slopes leave out spin–orbit coupling, which can change them.", "The remaining notes are on the crystal's structure and ground state.", "In a wide-gap oxide of Ti, V, Nb, Ta, Mo or W, the gap in r²SCAN is typically 0 to 15% below the measured edge of absorption, by our tests."], "caution": "Some of these results are doubtful; see the notes after them.", "structure": {"cell": {"a": 9.832, "c": 6.359}, "sites": [["Cd", "2b", 0, 0, 0], ["Th", "2c", "1/3", "2/3", 0.25], ["Mo", "6h", 0.3879, 0.0973, 0.25], ["O", "6h", 0.0487, 0.4887, 0.25], ["O", "6h", 0.1783, 0.0176, 0.25], ["O", "12i", 0.2152, 0.7478, 0.5255]], "relaxed_in": "r²SCAN", "starting_structure": "a measured one from the Crystallography Open Database"}, "values": {"gap_slope_with_pressure_meV_per_GPa": 18.9, "gap_slope_with_log_volume_eV": -0.65, "least_direct_gap_slope_with_log_volume_eV": null, "hydrostatic_bulk_modulus_GPa": 34.2}, "ground_state": {"method": "r²SCAN", "program": "dft", "energy_above_hull_meV_per_atom": 0, "band_gap_eV": 4.13, "band_gap_with_spin_orbit_eV": 4.13, "magnetic_order": "none"}, "notes_on_the_results": {"notes": ["With 2% less and more volume (steps of 0.02 in ln V), and the shape and atoms relaxed, the pressure changes by +0.71 and −0.66 GPa, which is a bulk modulus of 34.2 GPa. Each 1% of volume changes a by 0.47% and c by 0.06%.", "The r²SCAN gap changes by +9 meV when squeezed and by −17 meV when stretched, so dE/d ln V is −0.65 eV and dE/dP is 18.9 meV per GPa. The two sides differ, so that slope is rough.", "The least direct gap changes by +13 meV when squeezed and by −22 meV when stretched. Those make no single slope. The squeezed side alone gives a dE/d ln V of −0.64 eV and the stretched side −1.08, and neither counts as a result.", "A slope of under 1 eV in the volume is within the method's error, so even its sign is unsure."]}, "run_times": {"this_property": ["r²SCAN relaxation in a fixed cell, 5 runs (34 atoms, 96 k-points): from 19 s (3 steps) to 41 s (6 steps) on 16 vCPUs (AMD EPYC), summing to 2.3 min.", "r²SCAN single point with band energies, 3 runs (34 atoms, 36 k-points, bands at 34 k-points): 17 to 21 s each on 16 vCPUs (AMD EPYC), summing to 55 s.", "Together these used 52 vCPU-minutes."]}}